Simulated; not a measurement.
{"material": "amorphous Hf₆₈Ti₁₇Si₁₅ oxide", "family": "amorphous high-κ oxides", "design": {"base": "Hf", "second": "Ti", "second_percent": 17, "third": "Si", "third_percent": 15, "fourth": null, "fourth_percent": 0, "nitrogen": 0}, "nominal_atomic_percent": {"Hf": 22.67, "O": 66.67, "Si": 5.0, "Ti": 5.67}, "method": "One cell of this glass, which learned potentials quenched from the melt and DFT then relaxed. One cell's values scatter about the glass's. Springs kept the hot anions from pairing. So fast a quench leaves more disorder than a real glass has, and the composition may really crystallise or unmix. VASP then calculated the cells in r²SCAN+rVV10 at one k-point, without spin. A cell counts as relaxed if no force is over 0.15 eV/Å. A learned potential proposes how the ions follow a strain or a field, and directions in which it slides are pinned. That can leave one cell's modulus a fifth too high. The moduli are Voigt's averages, an upper bound. Neighbours are counted within 1.32 times the cation's usual distance to its three nearest anions, and their means are over the cations. The mean bond length averages each kind of bond's median. The formation energy is from the elements' crystals and molecules, whose runs had their own cutoff and k-meshes, with no correction. The electrons' responses are plain r²SCAN's. The spectrum is of independent electrons on a finer mesh, with the empty bands raised by HSE06's shift. Tauc's line is fitted where α is 30,000 to 200,000 per cm, and no gap is given where it ends well below the cells' lowest transitions. The index is at 633 nm, from ε∞ in a finite field, with that spectrum's dispersion.", "check_against_measurements": {"summary": "Against measurements on dense films and bulk glasses of oxides and oxynitrides, this method's mean error, and its root-mean-square error in a change, were: density 1% low and 5% (45 cases); Young's modulus 18% low and 21% (29 cases); index 1% high and 3% (34 cases); dielectric constant κ 3% low and 37% (76 cases); Tauc gap 13% low and 23% (31 cases, and 1 with no value). Over amorphous materials of all sorts, they were 1% high and 2% for 50 bond lengths, and 1% high and 13% for 53 coordination numbers. No formation energy or thermal conductivity was compared.", "properties": {"density": {"bar": "met", "least_change_taken_as_resolved": "12%"}, "Young's modulus": {"bar": "missed, with an error in a change of 21% (23% among films), against a bar of 11% and 64% for predicting no change", "least_change_taken_as_resolved": "26%"}, "refractive index": {"bar": "missed, with an error in a change of 4.1% among films, against a bar of 3.5% and 19% for predicting no change", "least_change_taken_as_resolved": "7%"}, "dielectric constant κ": {"bar": "missed, with an error in a change of 37% (45% among films), against a bar of 15% and 90% for predicting no change", "least_change_taken_as_resolved": "57%"}, "Tauc gap": {"bar": "missed, with an error in a change of 23%, against a bar of 9% and 39% for predicting no change", "least_change_taken_as_resolved": "26%"}, "mean bond length": {"bar": "missed, with an error in a change of 2.7% among films, against a bar of 2% and 22% for predicting no change", "least_change_taken_as_resolved": "4%"}, "mean coordination number": {"bar": "missed, with an error in a change of 13% (15% among films), against a bar of 10% and 69% for predicting no change", "least_change_taken_as_resolved": "17%"}}}, "atoms_in_the_cell": {"Hf": 22, "O": 66, "Si": 5, "Ti": 6}, "density_g_per_cm3": 7.48, "youngs_modulus_gpa": 118.867, "mean_coordination": 6.061, "mean_bond_length_angstrom": 2.042, "formation_energy_ev_per_atom": -3.499, "static_dielectric_constant": 17.909, "refractive_index": 2.061, "tauc_gap_ev": 4.348, "bulk_modulus_gpa": 106.777, "shear_modulus_gpa": 45.215, "electronic_dielectric_constant": 4.109, "hse06_gap_between_levels_at_gamma_ev": 4.58, "failures": [], "structure_from_the_learned_potential": {"cubic_cell_side_angstrom": 10.644, "positions_angstrom": {"Hf": [[8.355, 3.591, 3.915], [5.905, 6.678, 0.514], [4.85, 0.881, 10.613], [7.19, 3.128, 0.672], [0.413, 6.957, 6.754], [3.665, 6.687, 6.429], [10.485, 1.273, 4.254], [6.135, 8.516, 8.616], [8.585, 5.374, 8.617], [3.031, 6.598, 9.675], [0.229, 3.738, 6.736], [3.685, 1.046, 3.008], [7.213, 2.768, 6.958], [0.027, 8.584, 9.634], [1.244, 4.389, 3.73], [8.355, 10.358, 0.661], [3.594, 4.32, 1.719], [4.986, 3.917, 8.927], [4.433, 0.891, 7.374], [10.363, 3.714, 0.999], [9.641, 1.784, 9.181], [3.585, 7.484, 2.964]], "O": [[1.296, 5.298, 5.761], [9.42, 2.685, 5.453], [0.876, 0.047, 5.679], [8.804, 4.09, 10.162], [9.919, 7.035, 8.703], [6.666, 0.978, 1.225], [2.019, 7.956, 5.464], [1.694, 7.908, 10.325], [10.334, 9.897, 3.53], [4.696, 7.718, 9.908], [6.616, 2.942, 2.678], [5.118, 2.811, 7.234], [0.74, 4.365, 8.668], [2.58, 5.809, 3.307], [6.83, 4.486, 8.014], [7.116, 6.75, 9.436], [8.705, 10.549, 5.475], [9.643, 5.436, 6.812], [7.521, 5.519, 3.908], [3.715, 1.977, 9.215], [7.548, 7.083, 1.746], [3.185, 3.202, 3.546], [3.782, 1.431, 5.404], [2.439, 3.193, 7.288], [8.281, 1.046, 7.816], [9.722, 7.628, 3.189], [1.604, 8.422, 2.696], [3.559, 9.499, 3.885], [7.182, 8.114, 4.327], [0.527, 9.281, 7.829], [8.514, 4.191, 1.915], [4.26, 2.435, 1.316], [6.797, 3.577, 5.227], [5.19, 10.387, 8.885], [1.572, 4.203, 1.636], [2.735, 10.564, 7.503], [9.985, 5.042, 3.819], [1.249, 2.817, 5.113], [8.874, 1.809, 0.479], [5.595, 0.652, 3.622], [9.739, 8.04, 5.757], [7.096, 9.31, 10.359], [3.756, 6.37, 1.063], [10.085, 9.031, 1.004], [4.248, 5.624, 8.177], [10.201, 5.823, 1.128], [9.677, 10.449, 9.702], [1.733, 0.662, 3.421], [3.835, 10.588, 1.314], [5.196, 5.188, 2.705], [7.585, 9.101, 7.373], [2.127, 6.922, 7.863], [6.282, 2.353, 9.689], [7.796, 9.609, 2.491], [4.724, 6.959, 4.578], [4.885, 8.015, 7.136], [0.552, 1.443, 7.857], [3.119, 4.391, 10.096], [5.41, 8.126, 2.131], [6.337, 0.722, 6.458], [8.359, 1.421, 3.398], [9.086, 3.314, 7.864], [10.519, 2.747, 2.842], [0.691, 2.405, 10.327], [4.274, 4.737, 5.579], [5.813, 4.676, 0.152]], "Si": [[0.038, 8.693, 2.449], [1.17, 0.016, 7.272], [7.731, 10.564, 6.782], [6.81, 1.315, 2.887], [6.907, 8.28, 2.742]], "Ti": [[3.261, 3.121, 5.586], [1.984, 3.155, 9.16], [1.873, 9.525, 4.391], [5.745, 5.307, 4.366], [9.056, 6.017, 2.454], [8.845, 8.897, 4.576]]}}, "structure_relaxed_by_dft": {"cubic_cell_side_angstrom": 10.63, "positions_angstrom": {"Hf": [[8.348, 3.593, 3.913], [5.885, 6.664, 0.521], [4.848, 0.867, 10.596], [7.169, 3.14, 0.67], [0.41, 6.937, 6.753], [3.667, 6.68, 6.425], [10.47, 1.266, 4.258], [6.127, 8.495, 8.613], [8.579, 5.359, 8.609], [3.014, 6.585, 9.664], [0.222, 3.72, 6.728], [3.673, 1.053, 2.998], [7.212, 2.759, 6.947], [0.008, 8.572, 9.627], [1.238, 4.379, 3.737], [8.337, 10.353, 0.66], [3.587, 4.316, 1.71], [4.982, 3.912, 8.905], [4.44, 0.876, 7.353], [10.348, 3.692, 1.005], [9.627, 1.782, 9.179], [3.572, 7.467, 2.95]], "O": [[1.283, 5.278, 5.746], [9.4, 2.68, 5.462], [0.873, 0.048, 5.674], [8.788, 4.076, 10.157], [9.915, 7.006, 8.696], [6.653, 0.989, 1.222], [2.021, 7.935, 5.448], [1.684, 7.903, 10.308], [10.317, 9.893, 3.519], [4.686, 7.699, 9.89], [6.602, 2.952, 2.688], [5.107, 2.801, 7.205], [0.737, 4.358, 8.665], [2.591, 5.783, 3.291], [6.818, 4.476, 8.008], [7.113, 6.738, 9.438], [8.71, 10.536, 5.461], [9.624, 5.419, 6.798], [7.508, 5.522, 3.902], [3.716, 1.968, 9.197], [7.535, 7.078, 1.744], [3.199, 3.194, 3.545], [3.769, 1.414, 5.396], [2.442, 3.2, 7.279], [8.284, 1.046, 7.797], [9.713, 7.628, 3.172], [1.615, 8.412, 2.686], [3.563, 9.493, 3.893], [7.17, 8.106, 4.323], [0.523, 9.269, 7.832], [8.496, 4.195, 1.912], [4.268, 2.429, 1.314], [6.791, 3.595, 5.229], [5.199, 10.369, 8.866], [1.571, 4.174, 1.639], [2.739, 10.539, 7.496], [9.971, 5.049, 3.809], [1.249, 2.803, 5.11], [8.864, 1.813, 0.49], [5.577, 0.645, 3.607], [9.737, 8.03, 5.75], [7.058, 9.295, 10.37], [3.738, 6.358, 1.054], [10.071, 9.036, 0.998], [4.24, 5.618, 8.163], [10.2, 5.81, 1.119], [9.638, 10.439, 9.683], [1.728, 0.664, 3.418], [3.805, 10.571, 1.306], [5.198, 5.223, 2.678], [7.589, 9.085, 7.372], [2.126, 6.915, 7.842], [6.282, 2.344, 9.664], [7.788, 9.602, 2.492], [4.71, 6.953, 4.569], [4.879, 8.017, 7.121], [0.556, 1.442, 7.855], [3.118, 4.38, 10.084], [5.392, 8.119, 2.126], [6.342, 0.718, 6.438], [8.345, 1.425, 3.402], [9.073, 3.316, 7.866], [10.484, 2.762, 2.862], [0.693, 2.397, 10.313], [4.272, 4.743, 5.578], [5.79, 4.664, 0.148]], "Si": [[0.05, 8.695, 2.439], [1.172, 0.014, 7.266], [7.736, 10.543, 6.771], [6.797, 1.321, 2.886], [6.888, 8.277, 2.737]], "Ti": [[3.281, 3.116, 5.581], [1.988, 3.136, 9.146], [1.887, 9.516, 4.398], [5.739, 5.314, 4.353], [9.048, 6.013, 2.439], [8.835, 8.883, 4.567]]}}, "run_times": ["melt and quench on the learned potential PET-MAD-S 1.6 (with VASP's single points, to correct its pressure), 6 runs (99 to 102 atoms): 4,609 to 5,440 s each on 4 vCPUs (AMD EPYC, Intel Xeon).", "r²SCAN+rVV10 relaxation in VASP, 6 runs (99 to 102 atoms): 192 to 1,218 s each on 16 vCPUs (AMD EPYC, Intel Xeon).", "r²SCAN response to a field in VASP, 4 runs (99 to 102 atoms): 897 to 1,732 s each on 16 vCPUs (AMD EPYC, Intel Xeon).", "r²SCAN+rVV10 force constants in VASP, 4 runs (99 to 102 atoms): 402 to 1,192 s each on 16 vCPUs (AMD EPYC, Intel Xeon).", "r²SCAN+rVV10 elastic constants in VASP, 6 runs (99 to 102 atoms): 1,011 to 2,138 s each on 16 vCPUs (AMD EPYC, Intel Xeon).", "HSE06 levels in VASP, 4 runs (99 to 102 atoms): 97 to 236 s each on 16 vCPUs (AMD EPYC, Intel Xeon).", "r²SCAN optical spectrum in VASP, 4 runs (99 to 102 atoms): 357 to 959 s each on 16 vCPUs (AMD EPYC, Intel Xeon)."]}